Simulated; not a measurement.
{"material": "amorphous Co₇₅Zr₂₀P₅", "nominal_atomic_percent": {"Co": 75.0, "P": 5.0, "Zr": 20.0}, "how_its_cells_were_made": "The learned potential PET-OMat-S 1.0 cooled 4 melts of about 100 atoms (starting temperature 2000 K) at 21 to 23 K/ps, with its pressure corrected to DFT's, to 45% of their starting temperature, and then to 300 K in a few ps. VASP, in r²SCAN at one k-point, with collinear spin from a ferromagnetic start, then relaxed each glass's atoms and volume at 0 K. So fast a quench leaves more disorder than a real glass has, and the composition may really crystallise or unmix.", "cell": "Number 4 of 4. One cell's values scatter about the glass's.", "atoms_in_the_cell": {"Co": 75, "P": 5, "Zr": 20}, "structure": {"method": "A learned potential's quench, relaxed in r²SCAN by VASP.", "cubic_cell_side_angstrom": 10.947, "positions_angstrom": {"Co": [[8.81, 8.26, 2.45], [10.47, 5.35, 5.55], [10.24, 4.52, 7.93], [5.48, 2.34, 4.93], [6.82, 4.69, 2.53], [9.21, 1.37, 1.15], [5.69, 0.49, 3.47], [3.17, 5.74, 10.59], [9.23, 6.67, 7.13], [6.84, 10.36, 9.29], [4.25, 1.09, 10.74], [2.66, 1.42, 1.93], [6.74, 9.72, 6.92], [5.21, 3.82, 10.22], [5.32, 9.87, 10.9], [1.94, 9.38, 8.86], [10.81, 10.16, 7.97], [10.75, 0.23, 10.2], [6.19, 1.81, 9.69], [0.54, 8.83, 3.2], [3.45, 3.76, 6.36], [6.26, 1.06, 7.44], [8.56, 8.45, 8.67], [7.52, 2.89, 0.48], [4.38, 10.85, 1.82], [7.42, 6.09, 8.63], [3.88, 2.26, 8.62], [8.05, 3.88, 9.18], [6.22, 7.18, 2.83], [3.48, 7.42, 8.36], [0.64, 1.42, 1.05], [9.24, 3.05, 5.11], [10.69, 1.62, 8.25], [3.88, 7.52, 4.27], [4.94, 8.31, 6.3], [5.91, 8.18, 8.62], [8.48, 1.41, 9.76], [4.75, 10.79, 5.64], [7.45, 2.09, 2.93], [4.49, 8.52, 1.92], [1.61, 3.11, 8.22], [7.66, 8.79, 4.51], [3.45, 4.85, 8.42], [3.2, 4.5, 2.14], [5.27, 6.02, 9.53], [1.55, 7.45, 4.84], [0.33, 2.84, 6.27], [10.06, 7.69, 5.02], [10.11, 0.63, 6.13], [8.23, 4.64, 6.65], [1.06, 3.58, 2.14], [6.6, 9.54, 2.12], [3.97, 8.01, 10.51], [10.55, 10.39, 1.83], [2.75, 8.9, 6.4], [7.19, 5.11, 0.07], [9.09, 9.22, 6.45], [3.22, 6.38, 6.27], [1.22, 5.22, 9.21], [5.48, 9.17, 4.16], [8.28, 10.85, 2.71], [0.88, 5.35, 0.61], [9.68, 9.9, 4.2], [6.72, 0.68, 0.86], [0.18, 8.1, 1.03], [7.21, 7.46, 6.57], [8.59, 0.05, 7.94], [2.15, 5.2, 4.32], [0.54, 9.56, 5.62], [1.57, 7.39, 10.23], [5.37, 6.13, 7.12], [4.96, 5.74, 1.22], [1.48, 4.97, 6.75], [8.66, 2.41, 7.42], [1.89, 1.04, 9.44]], "P": [[0.37, 3.77, 4.22], [10.77, 8.8, 9.77], [8.31, 6.18, 1.76], [4.25, 1.7, 6.57], [7.19, 3.61, 4.52]], "Zr": [[2.79, 10.03, 3.86], [5.96, 3.66, 7.44], [5.17, 2.76, 1.81], [9.31, 3.77, 2.34], [8.7, 9.85, 0.13], [2.62, 3.21, 10.81], [0.63, 7.4, 7.54], [4.87, 5.07, 4.33], [1.86, 0.63, 6.73], [10.43, 3.17, 10.32], [2.57, 7.07, 1.99], [4.26, 10.34, 8.44], [2.91, 2.45, 4.15], [0.03, 1.16, 3.74], [9.67, 6.41, 10.29], [10.82, 6.23, 2.91], [7.73, 0.71, 5.23], [6.68, 7.64, 0.18], [8.02, 6.14, 4.46], [2.17, 10.0, 0.48]]}}, "density": {"method": "The volume that VASP's r²SCAN gave after the learned potential's quench.", "known_error": "Against 31 measured amorphous metals it was 3% high on average, and its root-mean-square error in a change was 9%.", "g_per_cm3": 8.1}}